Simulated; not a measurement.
{"material": "perovskite SrZrO₃ with 2 K for Sr and 1 O vacancy in 8 formula units, in the lowest arrangement found, stress-free", "wanted": "its permittivity, soft modes and gap, as a capacitor's dielectric", "series": ["perovskite SrMO₃ with 2 K for Sr and 1 O vacancy in 8 formula units, in the lowest arrangement found, stress-free: M changes", "perovskite SrZrO₃ with 2 M for Sr and 1 O vacancy in 8 formula units, in the lowest arrangement found, stress-free: M changes"], "method": "Plane-wave PAW DFT in VASP 6.6.1 (a patched build, r10), at 0 K and without spin, in a neutral periodic cell, Sr₆K₂Zr₈O₂₃. It has a cutoff of 600 eV, mostly the GW potentials, a correction for Pulay stress, and 8 k-points, moved a quarter of a step off Γ. The learned potential PET-MAD relaxed all 7 distinct arrangements of the added and missing atoms. It then searched for distortions from 188 shaken starts, and PBEsol relaxed its lowest 6 minima and went on from the lowest. The arrangements had two searches, of which the second and longer favoured symmetric ones, and replaced the first only if PBEsol put it 3 meV per formula unit lower. As the cell repeats, its added K atoms form endless rows of sites under 4 Å apart. Each functional relaxed the atoms and the lattice itself, and went on downhill wherever a vibration at Γ was unstable, alone or with a strain, whose stiffness was taken from the learned potential. So only distortions with this cell's period were tried. Force constants are by central differences: along all 114 directions in PBEsol, and along the soft and polar ones (25 in r²SCAN+rVV10 and 28 in the LDA) in the others, with PBEsol's between the rest. Optical permittivities and Born charges are by perturbation theory, which VASP doesn't have for meta-GGAs. So each permittivity that is labelled r²SCAN+rVV10 has that functional's structure and forces, but PBEsol's optical part and Born charges on that structure. For fields of 1 MV/cm, the atoms are relaxed at fixed strain under the field's forces on their zero-field Born charges, with the symmetry that the field leaves. Gaps are on a finer mesh through Γ. A hybrid's is for the r²SCAN+rVV10 structure, as PBEsol's gap there plus the hybrid's change from it on a coarse mesh. The dielectric-dependent hybrid is PBE0 with its share of exact exchange set to 1 over PBEsol's mean optical permittivity there.", "definitions": "Permittivities are relative and at fixed strain, for one domain with classical ions at 0 K, and have no part from moving walls, hopping defects or carriers. a, b and c are the conventional axes of the ideal perovskite structure, as this cell deforms them. Where it shears them, values along a, b and c are along the three perpendicular directions that lie nearest to them. A mean is a third of the trace. A numerical range is for every force constant being 0.1 eV/Å² stiffer or softer, and a permittivity is given as over a value where a direction that carries a dipole is too flat to resolve. The permittivity between two fields is the change in electric displacement over the change in field, each applied to the relaxed cell. An axis's soft mode is the lowest transverse vibration that gives at least a tenth of the ions' permittivity along it, or else the one that gives most. Where several give about a tenth, a slight change in the forces can change which that is. A negative frequency is an imaginary one. A polar distortion is one that allows a polarisation which the ions on their ideal sites wouldn't, and may be only a dopant's off-centring. Shifts are from the nearest ideal sites, less the anions' mean shift. Their polarisation has no part from the electrons, and includes that of the atoms that move around a dopant or vacancy, which isn't ferroelectricity. Space groups hold within 0.012 Å, and coordinations are Hoppe's effective ones. A cell's framework is the bonds of the cations on Zr's sites, up to 1.3 times each one's mean length. The cell counts as its phase while it keeps most of the ideal framework's bonds, gains few others, and keeps roughly its shape, so it may be tilted, distorted, or rebuilt around a dopant.", "known_errors": ["Against measurements, where the first method is judged by marks that were set beforehand. In these checks alone, a cell with any polar distortion counts as having a 1/ε of 0, since none of the measured crystals is ferroelectric.", "1/ε of zirconates, hafnates, scandates and like perovskites at room temperature, in r²SCAN+rVV10, PBEsol and the LDA: 22 values are off by a mean 10%, 13% and 11%, or with signs −2.5%, −8% and −2.3% (mark 20%). That passes.", "1/ε between undoped oxides or their axes, in r²SCAN+rVV10, PBEsol and the LDA: 20 changes are off by 23%, 24% and 26% of their mean size (mark 50%); the sign is right in 20, 20 and 20 of 20 (mark 80%). That passes. Scored again afterwards, with each polar cell's own permittivity: 20 changes are off by 24%, 26% and 26% of their mean size; the sign is right in 20, 19 and 20 of 20.", "1/ε with doping or alloying, in rutile, perovskites and MgO, where Al in rutile has only a sign, in r²SCAN+rVV10, PBEsol and the LDA: 7 changes are off by 132%, 122% and 136% of their mean size (mark 50%); the sign is right in 8, 5 and 7 of 10 (mark 80%). That misses. Scored again afterwards, with each polar cell's own permittivity: 7 changes are off by 62%, 72% and 63% of their mean size; the sign is right in 8, 6 and 7 of 10.", "The permittivity in a field has no check against measurements for such oxides.", "Undoped oxides' soft modes at room temperature, in r²SCAN+rVV10, PBEsol and the LDA: 11 values are off by a mean 17%, 27% and 15%, or with signs −14%, −27% and −9% (mark 15%). That misses.", "Undoped oxides' lattice constants at room temperature, in r²SCAN+rVV10, PBEsol and the LDA: 12 values are off by a mean 0.2%, 0.3% and 1.2%, or with signs −0.2%, −0.3% and −1.2% (mark 0.5%). That passes.", "Undoped oxides' optical permittivity, which for the first method is PBEsol's on its structure, in r²SCAN+rVV10, PBEsol and the LDA: 7 values are off by a mean 15%, 16% and 15%, or with signs 15%, 16% and 15% (mark 10%). That misses.", "Undoped oxides' gaps, mostly optical ones, in HSE06, the dielectric-dependent hybrid, r²SCAN+rVV10, PBEsol and the LDA: 18 values are off by a mean 8%, 6%, 29%, 42% and 40%, or with signs −2.6%, 3.0%, −29%, −42% and −40% (mark 10%); 11 changes are off by 38%, 20%, 38%, 48% and 43% of their mean size (mark 50%); the sign is right in 10, 11, 10, 9 and 10 of 11 (mark 80%). That passes.", "A ferroelectric cell's permittivity is that of one frozen domain. So a dopant or strain that makes it more polar can lower it here, and yet raise it at room temperature, by bringing the Curie point nearer. No such permittivity has a check against measurements.", "A finer k-mesh moved a soft mode's force constant by up to 0.1 eV/Å² in rutile, anatase and SrTiO₃, which is about 3% of a permittivity of 100, and 30% of one of 1,000. Equivalent axes can differ by as much. Four cases were repeated whole on finer meshes, which moved their gaps by under 1%.", "In the first 63 repeats in Quantum ESPRESSO, with other potentials, PBEsol's 1/ε differed by a median 3%. Soft crystals differed more: KTaO₃'s permittivity was about 330 here and 2,500 there, and BaO's 109 and 75.", "A doped cell is one arrangement, and not an average over them. So the arrangement, and the cell's shape, can decide the sign of a change, and of a trend with the share.", "The learned potential slightly favours polar forms. Of the first 135 cells that were searched again from another seed, two ended lower, by 1 and 4 meV per formula unit. "], "doubts": ["Some of these results are doubtful; see the notes after them."], "static_permittivity_along_a_b_c": {"r²SCAN+rVV10": [31.4, 31.6, 33.9], "PBEsol": [33.8, 34.7, 37.0]}, "mean_static_permittivity": {"r²SCAN+rVV10": 32.3, "PBEsol": 35.1}, "principal_static_permittivities": {"r²SCAN+rVV10": [29.9, 31.6, 35.4], "PBEsol": [31.9, 34.7, 38.9]}, "optical_permittivity_along_a_b_c": {"PBEsol on the r²SCAN+rVV10 structure": [4.59, 4.49, 4.54], "PBEsol": [4.59, 4.49, 4.53]}, "along c (the most polarisable axis in PBEsol)": {"static_permittivity's_numerical_range": {"r²SCAN+rVV10": [32.2, 37.2], "PBEsol": [34.8, 40.5]}, "permittivity_between_fields_of_±1_MV_per_cm": {"r²SCAN+rVV10": 34.0, "PBEsol": 37.4}, "polarisation_gained_in_each_field_uC_per_cm2": {"r²SCAN+rVV10": [2.86, 2.99], "PBEsol": [3.12, 3.32]}, "energy_stored_in_each_field_J_per_cm3": {"r²SCAN+rVV10": [1.41, 1.51], "PBEsol": [1.55, 1.69]}}, "its_share_of_the_ions'_permittivity": {"r²SCAN+rVV10": [0.16, 0.1, 0.12], "PBEsol": [0.15, 0.14]}, "the_cell's_lowest_and_highest_optical_vibration_per_cm": {"PBEsol": [42, 827]}, "gap_eV": {"r²SCAN+rVV10": 3.26, "PBEsol": 2.91, "HSE06": 4.32, "dielectric-dependent hybrid": 4.79}, "dielectric-dependent_hybrid's_share_of_exact_exchange": 0.22, "space_group": {"r²SCAN+rVV10": "Pm, with a polar distortion", "PBEsol": "Pm, with a polar distortion", "LDA": "Pm, with a polar distortion"}, "a_b_c_A": {"r²SCAN+rVV10": [4.113, 4.114, 4.109], "PBEsol": [4.103, 4.106, 4.101]}, "angles_deg": {"r²SCAN+rVV10": [90.0, 89.9, 90.0], "PBEsol": [90.0, 89.9, 90.0]}, "volume_per_formula_unit_A3": {"r²SCAN+rVV10": 69.55, "PBEsol": 69.08}, "mean_polar_shift_of_Zr_along_a_b_c_A": {"r²SCAN+rVV10": [-0.008, 0.0, 0.013], "PBEsol": [-0.008, 0.0, 0.017]}, "polarisation_of_the_ions'_shifts_by_formal_charges_uC_per_cm2": {"r²SCAN+rVV10": 2.8, "PBEsol": 3.4}, "mean_angle_at_the_anions_that_join_octahedra_deg": {"r²SCAN+rVV10": 160.5, "PBEsol": 159.9}, "what_explains_them_in_r²SCAN+rVV10": {"by_element": {"Sr": {"mean_bond_A": 2.701, "shortest_bond_A": 2.501, "coordination": 8.4, "largest_shift_A": 0.22, "mean_PBEsol_born_charge_along_a_b_c_e": [2.52, 2.53, 2.4]}, "K": {"mean_bond_A": 2.991, "shortest_bond_A": 2.605, "coordination": 10.6, "mean_PBEsol_born_charge_along_a_b_c_e": [1.14, 1.17, 1.24]}, "Zr": {"mean_bond_A": 2.08, "shortest_bond_A": 1.975, "coordination": 5.7, "largest_shift_A": 0.12, "mean_PBEsol_born_charge_along_a_b_c_e": [5.95, 5.52, 5.87]}, "O": {"largest_shift_A": 0.46, "mean_PBEsol_born_charge_along_a_b_c_e": [-2.83, -2.68, -2.78]}}, "framework's_bonds": {"ideal": 46, "lost": 0, "new": 0}, "cations_on_the_sites_beside_each_anion_vacancy": ["Zr Zr"], "valence_edge": {"over_the_mean_potential_at_the_oxygen_cores_eV": 121.77, "elements'_shares": {"O": 0.98}}, "conduction_edge": {"over_the_mean_potential_at_the_oxygen_cores_eV": 125.03, "elements'_shares": {"Zr": 0.5, "O": 0.3, "Sr": 0.17}}}, "changes": {"from": "perovskite SrZrO₃, stress-free", "1000 over the mean static permittivity": {"r²SCAN+rVV10": 1.9, "PBEsol": 1.7, "methods_agree_on_the_sign": "yes"}, "the permittivity between fields of ±1 MV/cm along the most polarisable axis": {"r²SCAN+rVV10": -1.9, "PBEsol": -2.0, "methods_agree_on_the_sign": "yes"}, "the gap, in eV": {"r²SCAN+rVV10": -1.04, "PBEsol": -0.85, "HSE06": -1.03, "dielectric-dependent hybrid": -0.98, "methods_agree_on_the_sign": "yes"}}, "r²SCAN+rVV10_structure": {"cell_A": [[8.227, 0.0, 0.01], [0.0, 8.229, 0.0], [0.01, 0.0, 8.219]], "fractional_positions": {"Sr": "0.9922 0.0000 0.9908; 0.9822 0.0000 0.5049; 0.9864 0.5000 0.5207; 0.5028 0.0000 0.9936; 0.4967 0.0000 0.5065; 0.5251 0.5000 0.5090", "K": "0.9994 0.5000 0.9974; 0.5101 0.5000 0.9903", "Zr": "0.2466 0.2631 0.2533; 0.2517 0.2452 0.7480; 0.2466 0.7369 0.2533; 0.2517 0.7548 0.7480; 0.7497 0.2450 0.2496; 0.7498 0.2500 0.7522; 0.7497 0.7550 0.2496; 0.7498 0.7500 0.7522", "O": "0.2616 0.2256 0.0055; 0.0047 0.2076 0.2356; 0.2333 0.1969 0.4916; 0.0020 0.2102 0.7540; 0.3033 0.0000 0.7605; 0.2616 0.7744 0.0055; 0.0047 0.7924 0.2356; 0.2377 0.5000 0.2908; 0.2333 0.8031 0.4916; 0.0020 0.7898 0.7540; 0.2235 0.5000 0.7173; 0.7372 0.2039 0.9999; 0.4916 0.2209 0.2660; 0.7428 0.0000 0.3039; 0.7709 0.2867 0.4991; 0.5013 0.2803 0.7208; 0.7204 0.0000 0.7121; 0.7372 0.7961 0.9999; 0.4916 0.7791 0.2660; 0.7452 0.5000 0.2325; 0.7709 0.7133 0.4991; 0.5013 0.7197 0.7208; 0.7813 0.5000 0.7681"}}, "notes_on_the_results": {"doubts": ["In r²SCAN+rVV10, PBEsol and the LDA the cell is polar, so its permittivity may be a frozen ferroelectric's, and far from that at room temperature."]}, "run_times": ["a search with the learned potential PET-MAD (39 atoms): 138 s on 16 vCPUs (Intel Xeon).", "a search with the learned potential PET-MAD (39 atoms): 331 s on 32 vCPUs (Intel Xeon).", "PBEsol relaxation in VASP, 7 runs (39 atoms): 310 to 705 s each on 32 vCPUs (AMD EPYC, Intel Xeon).", "PBEsol forces on displaced atoms in VASP, 8 runs (39 atoms): 1,166 to 1,517 s each on 32 vCPUs (AMD EPYC, Intel Xeon).", "r²SCAN+rVV10 relaxation in VASP (39 atoms): 1,535 s on 32 vCPUs (AMD EPYC).", "PBEsol permittivity and Born charges by perturbation theory in VASP, 2 runs (39 atoms): 1,319 to 2,606 s each on 32 vCPUs (AMD EPYC).", "r²SCAN+rVV10 forces on displaced atoms in VASP, 7 runs (39 atoms): 867 to 1,370 s each on 32 vCPUs (AMD EPYC, Intel Xeon).", "r²SCAN+rVV10 relaxation under constant forces in VASP, 4 runs (39 atoms): 439 to 1,761 s each on 32 vCPUs (AMD EPYC, Intel Xeon).", "r²SCAN+rVV10 levels on a fine mesh in VASP (39 atoms): 904 s on 32 vCPUs (AMD EPYC).", "PBEsol relaxation under constant forces in VASP, 2 runs (39 atoms): 406 to 603 s each on 32 vCPUs (AMD EPYC, Intel Xeon).", "PBEsol levels on a fine mesh in VASP, 2 runs (39 atoms): 435 to 602 s each on 32 vCPUs (Intel Xeon).", "LDA relaxation in VASP (39 atoms): 673 s on 32 vCPUs (AMD EPYC).", "LDA forces on displaced atoms in VASP, 4 runs (39 atoms): 356 to 1,561 s each on 32 vCPUs (AMD EPYC).", "LDA permittivity and Born charges by perturbation theory in VASP (39 atoms): 1,278 s on 32 vCPUs (AMD EPYC).", "LDA relaxation under constant forces in VASP, 2 runs (39 atoms): 527 to 783 s each on 32 vCPUs (AMD EPYC).", "LDA levels on a fine mesh in VASP (39 atoms): 534 s on 32 vCPUs (AMD EPYC).", "HSE06 single point in VASP (39 atoms): 536 s on 32 vCPUs (AMD EPYC).", "dielectric-dependent hybrid single point in VASP (39 atoms): 1,308 s on 32 vCPUs (AMD EPYC)."]}